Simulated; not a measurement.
{"formula": "SrBi2Nb2O9", "space_group": "Cmc2_1", "property": "relaxed structure and ground state", "method": {"name": "MS2", "program": "VASP 6.6.1", "in_general": "The crystal is relaxed with density functional theory in VASP, a plane-wave PAW code, using MS2, a meta-GGA functional, with spin. DFT starts from a learned potential's guess (PET-MAD or PET-OMat) where that lies near the starting structure, and from the starting structure too where the guess goes far. A few collinear magnetic orders are tried wherever a moment survives, and the relaxation keeps the starting symmetry unless such an order lowers it. All this is at 0 K, for perfectly ordered crystals, without zero-point energy, spin–orbit coupling, a Hubbard U or long-range dispersion forces. VASP gives the energies, forces and stresses, and our own optimiser moves the atoms and the cell, with the stress corrected for the finite cutoff. In our tests, runs on one structure settled in states up to 0.17 eV per atom apart, and volumes were up to 8% too small.", "caveats": ["Spin–orbit coupling, which is left out, may narrow this gap. In our tests on 266 insulators with bismuth, pooled over methods from PBE and r²SCAN to hybrids and G₀W₀, it took 0.45 eV off the gap in the median, and up to 1.7."]}, "structure": {"cell": {"a": 24.904, "b": 5.563, "c": 5.578}, "sites": [["Sr", "4a", 0, 0.2492, 0], ["Bi", "8b", 0.1998, 0.2184, 0.0737], ["Nb", "8b", 0.0838, 0.2507, 0.4956], ["O", "4a", 0, 0.2974, 0.4627], ["O", "8b", 0.0676, 0.0205, 0.7385], ["O", "8b", 0.0853, 0.4718, 0.1945], ["O", "8b", 0.1571, 0.1807, 0.4619], ["O", "8b", 0.2492, 0.4827, 0.285]], "relaxed_in": "MS2", "starting_structure": "a calculated one from the Materials Project", "before_relaxation": {"space_group": "Cmc2_1", "cell": {"a": 25.405, "b": 5.648, "c": 5.688}, "sites": [["Sr", "4a", 0, 0.2484, 0], ["Bi", "8b", 0.2003, 0.2138, 0.0822], ["Nb", "8b", 0.0827, 0.2513, 0.4919], ["O", "4a", 0, 0.3065, 0.4506], ["O", "8b", 0.0653, 0.0242, 0.7326], ["O", "8b", 0.0863, 0.471, 0.1856], ["O", "8b", 0.1551, 0.1689, 0.4544], ["O", "8b", 0.2493, 0.4784, 0.291]]}}, "values": {"volume_Å3_per_atom": 13.8, "density_g_per_cm3": 7.18, "formation_energy_eV_per_atom": -2.338, "band_gap_eV": 2.64, "least_direct_gap_eV": 2.64, "magnetic_order": "none"}, "notes_on_the_results": {"notes": ["Relaxed SrBi₂Nb₂O₉: space group Cmc2_1, 28 atoms in the primitive cell, 13.80 Å³ per atom, 7.18 g/cm³", "Neighbours: Sr has 12 O at 2.53 to 3.13 Å [distorted SrO₁₂ cuboctahedron]. Bi has 6 O at 2.17 to 2.62 Å. Nb has 6 O at 1.88 to 2.12 Å [NbO₆ octahedron, uneven bonds, angles 81 to 102°]. O1 has 2 Nb at 2.11 Å (163° apart) and 4 Sr (2 at 2.53 to 2.60 and 2 at 3.01 to 3.05 Å). O2 has 2 Nb at 1.91 and 2.12 Å (157° apart) and 2 Sr at 2.57 and 2.62 Å. O3 has 2 Nb at 1.90 and 2.08 Å (162° apart) and 2 Sr at 2.69 and 3.13 Å. O4 has 1 Nb at 1.88 Å and 2 Bi at 2.42 and 2.54 Å. O5 has 4 Bi (3 at 2.17 to 2.34 and 1 at 2.62 Å). The shortest Sr–Nb distance is 3.46 Å, Bi–Bi 3.70 Å, Bi–Nb 3.73 Å, Sr–Sr 3.93 Å and Nb–Nb 3.93 Å.", "Formation energy: −2.338 eV per atom, from fcc Sr (space group Fm-3m), rhombohedral Bi (space group R-3m), bcc Nb (space group Im-3m) and O₂ molecules.", "Magnetism: no moments survive from a start with parallel spins.", "Band gap (MS2): 2.64 eV, direct, at the zone-boundary point k = (1, 0, 0). The conduction bands are as low at Γ, to within 0.01 eV. Spin–orbit coupling, which is left out, may narrow this gap. In our tests on 266 insulators with bismuth, pooled over methods from PBE and r²SCAN to hybrids and G₀W₀, it took 0.45 eV off the gap in the median, and up to 1.7. Here k is in the reciprocal axes of the conventional cell."]}, "run_times": {"this_calculation": ["The learned potential PET-MAD, first guess at the structure, which DFT may not use (28 atoms): 14 s on 4 vCPUs (AMD EPYC).", "VASP, MS2 single point (28 atoms, 20 k-points, spin-polarised, light settings): 19 min on 4 vCPUs (AMD EPYC).", "VASP, MS2 single point (28 atoms, 60 k-points): 8.9 min on 16 vCPUs (AMD EPYC).", "The learned potential PET-OMat, finite-difference Hessian to precondition DFT's relaxation (28 atoms): 15 s on 4 vCPUs (AMD EPYC).", "VASP, MS2 relaxation (28 atoms, 20 k-points, 4 steps): 14 min on 16 vCPUs (AMD EPYC).", "VASP, MS2 single point with band energies (28 atoms, 36 k-points, bands at 53 k-points): 21 min on 16 vCPUs (AMD EPYC).", "Together these used 13 vCPU-hours."]}}